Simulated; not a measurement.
{"formula": "CsGdHgSe3", "space_group": "Cmcm", "property": "relaxed structure and ground state", "method": {"name": "RPBE", "program": "dft", "in_general": "The crystal is relaxed with density functional theory in a plane-wave PAW code, using RPBE, a GGA functional, with spin. DFT starts from a learned potential's guess (PET-MAD or PET-OMat) where that lies near the starting structure, and from the starting structure too where the guess goes far. A few collinear magnetic orders are tried wherever a moment survives, and the relaxation keeps the starting symmetry unless such an order lowers it. All this is at 0 K, for perfectly ordered crystals, without zero-point energy, spin–orbit coupling, a Hubbard U or long-range dispersion forces."}, "structure": {"cell": {"a": 4.423, "b": 16.927, "c": 11.438}, "sites": [["Cs", "4c", 0, 0.2565, 0.25], ["Gd", "4a", 0, 0, 0], ["Hg", "4c", 0, 0.5441, 0.25], ["Se", "4c", 0, 0.942, 0.25], ["Se", "8f", 0, 0.3853, 0.5439]], "relaxed_in": "RPBE", "starting_structure": "a measured one from the Crystallography Open Database", "before_relaxation": {"space_group": "Cmcm", "cell": {"a": 4.276, "b": 15.877, "c": 11.114}, "sites": [["Cs", "4c", 0, 0.2566, 0.25], ["Gd", "4a", 0, 0, 0], ["Hg", "4c", 0, 0.546, 0.25], ["Se", "4c", 0, 0.9392, 0.25], ["Se", "8f", 0, 0.3772, 0.544]]}}, "values": {"volume_Å3_per_atom": 35.68, "density_g_per_cm3": 5.64, "formation_energy_eV_per_atom": -1.167, "band_gap_eV": 1.27, "least_direct_gap_eV": 1.27, "magnetic_order": "antiferromagnetic", "net_spin_moment_μB_per_formula_unit": 0.0, "largest_atomic_spin_moment_μB": 6.89}, "measured": ["Measured at 153 K: a = 4.276 Å, b = 15.877 Å and c = 11.114 Å (Mitchell et al., Inorganic Chemistry, 2003; COD 4313801). The relaxed volume is 13.5% larger. In the measured cell, the relaxed fractional coordinates put every atom within 0.13 Å of its measured place."], "notes_on_the_results": {"notes": ["Relaxed CsGdHgSe₃: space group Cmcm, 12 atoms in the primitive cell, 35.68 Å³ per atom, 5.64 g/cm³", "Neighbours: Cs has 8 Se (2 at 3.84, 2 at 4.01 and 4 at 4.03 Å). Gd has 6 Se (4 at 2.98 and 2 at 3.02 Å) [GdSe₆ octahedron, angles 84 to 96°]. Hg has 4 Se (2 at 2.64 and 2 at 2.81 Å) [HgSe₄ tetrahedron, angles 104 to 126°]. Se1 has 2 Hg at 2.81 Å, 2 Gd at 3.02 Å and 2 Cs at 3.84 Å. Se2 has 1 Hg at 2.64 Å, 2 Gd at 2.98 Å and 3 Cs (1 at 4.01 and 2 at 4.03 Å). The shortest Gd–Hg distance is 3.69 Å.", "Formation energy: −1.167 eV per atom, from bcc Cs (space group Im-3m), ferromagnetic hcp Gd (space group P6_3/mmc), fcc Hg (space group Fm-3m, not its usual form) and trigonal Se (space group P3_121).", "Magnetism: antiferromagnetic, with no net moment. Spins are opposed in all of the Gd–Gd pairs at 4.42 Å and in all at 5.72 Å. The spins form alternating (112) layers, 3.4 Å apart. The pairs that Se bridges at over 140° are Gd–Se–Gd at 5.72 Å (142°), all opposed. The moments within atomic spheres, whose radii are about 0.4 of each atom's shortest bond and so grow with it, are Gd ±6.89 μB.", "This is the lowest state found from nine collinear starts. On the structure relaxed from parallel spins, rougher runs with fewer k-points give the states these energies in meV per Gd, by the share of Gd–Gd pairs that are opposed: this order (all at 4.42 Å, all at 5.72 Å and half at 8.75 Å), −4.4; all at 4.42 Å, half at 5.72 Å and half at 8.75 Å, −3.8; all at 4.42 Å, none at 5.72 Å and half at 8.75 Å, −3.0; none at 4.42 Å, all at 5.72 Å and none at 8.75 Å, −1.6; parallel, 0. With the full k-points, and relaxed only where that promised a gain, this state lies 3.9 meV per Gd below parallel spins. Relaxing this order promised next to no gain, so its structure is the one to which the parallel start relaxed. The list leaves out further states, from −1.6 up.", "Band gap (RPBE): 1.27 eV, direct. That is in the zone of the magnetic cell, which is twice as large as the crystal's primitive cell and folds its bands."]}, "run_times": {"this_calculation": ["RPBE single point, 13 runs (spin-polarised): from 12 s (12 atoms, 20 k-points, light settings) to 31 s (24 atoms, 12 k-points, light settings) on 4 vCPUs (Intel Xeon), summing to 4.7 min.", "RPBE relaxation, 2 runs (12 atoms, 24 k-points, spin-polarised): 40 s (4 steps) and 44 s (8 steps) on 4 vCPUs (Intel Xeon).", "RPBE relaxation, 3 runs (spin-polarised, 2 steps): from 54 s (12 atoms, 120 k-points) to 1.9 min (24 atoms, 72 k-points) on 16 vCPUs (Intel Xeon), summing to 3.9 min.", "RPBE single point with band energies, 2 runs (24 atoms, 72 k-points, spin-polarised): 41 s (bands at 38 k-points) and 4.2 min (bands at 54 k-points) on 16 vCPUs.", "Together these used 2.7 vCPU-hours."]}}